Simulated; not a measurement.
{"formula": "SiO2", "space_group": "P3_221", "property": "point defect", "of": {"defect": "interstitial Mg"}, "method": {"name": "HSE06 supercell at one k-point, with the atoms relaxed from where r²SCAN left them after a search in PBEsol, and corrected for its size, with r²SCAN's changes of energy in a larger supercell of 162 atoms", "program": "VASP 6.6.1, with our DFT code for the band gap and the permittivities, and pydefect 0.10.1 for the correction", "known_error": "This sort of defect wasn't checked systematically, but donors' levels deeper than 0.1 eV were 0.3 eV from measured ones on average, and anion vacancies' 0.5 eV; those tests had no larger supercell and no relaxation in the hybrid. This method failed a later check on impurities of many sorts, though it would have passed without the cases in Ge. It missed 11 of 52 measured levels, and we allowed at most a fifth. With each missed one put at a band edge, it was off by 17% of the gap on average, and a guess of mid-gap by 24%. That leaves out 54 more, which it hadn't settled or hadn't been run for. Of the 33 in hosts other than Ge it missed 2, and was off by 9%, against that guess's 24%."}, "notes": ["Charges from +2 to −2 were calculated, in a supercell of 72 atoms whose images lie 9.8 Å apart. There, at one mean-value k-point, away from Γ, VASP relaxed 17 defect structures with PBEsol, and then, with r²SCAN, the best at each charge that the defect held. A relaxation stops, often at its first step in the second functional, once it is predicted to gain under 4 meV more in the first or 8 meV in the second, and that gain is counted. One that runs out of steps may have up to 50 meV left. The size correction (after Kumagai and Oba) uses a static permittivity of 4.4 to 4.6 by axis.", "Only its likeliest places were calculated, so a lower one may have been missed. Only the nearest neighbours are listed, so longer bonds may be left out.", "The remaining notes are on the crystal's structure and ground state.", "The gap in r²SCAN is typically 20 to 30% too narrow, by our tests."], "caution": "Some of these results are doubtful; see the notes after them.", "structure": {"cell": {"a": 4.923, "c": 5.418}, "sites": [["Si", "3a", 0.4693, 0, "2/3"], ["O", "6c", 0.1448, 0.7315, 0.5483]], "relaxed_in": "r²SCAN", "starting_structure": "a measured one from the Crystallography Open Database"}, "values": {"host_band_gap_eV": 7.81, "stable_charges": [2, 0], "further_charges_may_be_stable": true, "transition_levels": [{"charges": "+2/0", "above_valence_band_eV": 5.68, "below_conduction_band_eV": 2.13}]}, "ground_state": {"method": "r²SCAN", "program": "our DFT code", "energy_above_hull_meV_per_atom": 0, "magnetic_order": "none"}, "notes_on_the_results": {"notes": ["VASP then relaxed the perfect cell and five of the defect's structures in HSE06, on the same lattice. The perfect cell's atoms moved by up to 0.02 Å, which gained 0.05 eV, and the defect's structures were given the same moves beforehand. The valence-band top is the perfect cell's highest level, moved by r²SCAN's step from its k-point to the true top. The gap of 7.81 eV is HSE06's by our DFT code on r²SCAN's structure, plus the 0.03 eV by which relaxing widened it at the cell's k-point.", "The study in r²SCAN has these doubts. A charge more negative than 0 would be unusual for this defect, and isn't counted. Whether a charge more negative than 0 is stable isn't known, since that turns on an energy that this method can't give. The hybrid started only from its structures, so a level beside a charge of −2 isn't settled here either.", "With r²SCAN, VASP also relaxed the states that are stable or nearly so in a larger supercell, of 162 atoms whose images lie 13.8 Å apart, and corrected them likewise. That changed their energies by +0.06 eV at +2, +0.10 eV at +1, −0.14 eV at 0, −0.06 eV at −1 and +0.18 eV at −2. HSE06 wasn't run in that cell, and its energies at those charges are given the same changes. A still larger cell might move a level by up to as much again, either way.", "As the Fermi level rises through the gap, the defect's charge seems to go from +2 to 0, then −2. (+2/0) lies 5.68 eV above the valence-band top and 2.13 eV below the conduction-band bottom. It takes more than one electron at once (negative U), and there the charge +1 lies 0.38 eV higher. (0/−2) isn't settled, and came out 7.46 eV above the valence-band top and 0.35 eV below the conduction-band bottom. It takes more than one electron at once (negative U), and there the charge −1 lies 0.33 eV higher.", "Counting from the valence-band top, the study from r²SCAN's energies, in HSE06's gap of 7.78 eV on r²SCAN's structure, has (+2/0) at 5.69 eV; (0/−2) at 7.45 eV. Not all of that study's levels are settled.", "At a charge of +2, it has 6 O at 2.00 to 2.34 Å. At a charge of 0, it has 4 O at 2.06 to 2.28 Å and 1 Si at 2.48 Å, and one O atom has moved 0.9 Å away from it. At a charge of −2, it has 2 O at 2.00 to 2.05 Å, and one O atom has moved 1.4 Å away from it.", "The defect's own relaxation in HSE06 gained 0.01 eV at +2, 0.02 eV at +1, 0.02 eV at 0, 0.02 eV at −1 and 0.03 eV at −2.", "The following capture's numbers are only for information, and aren't settled, since one of its two states isn't counted as stable. At a charge of 0 the defect can capture a hole from the valence-band top, which frees 5.30 eV. The atoms then move, by 6.6 amu^½ Å in mass-weighted distance, and give 2.03 eV to phonons, so the emission peaks at 3.28 eV. Of that relaxation, 0.40 eV is the correction for the cell's size, mostly for the ions' polarisation beyond it. The motion and its forces are only those within the cell. By the forces that set off that motion, the phonons' mean energy is 70 meV, and so the Huang–Rhys factor is 29. That makes the band 0.89 eV wide at half its height in the cold, and 0.95 eV at 300 K. The two states' parabolas cross 1.3 eV up, which is the classical barrier to capture without light. Any error in HSE06's gap passes into these energies. This capture is at the level (+1/0), 5.30 eV above the valence-band top and 2.51 eV below the conduction-band bottom. That isn't among the levels above, since the state at a charge of +1 misses being stable by 0.38 eV where it comes nearest. In that state, with one unpaired electron and 38% of the atoms' spin on one Mg, it has 5 O at 2.06 to 2.40 Å.", "At a charge of −2 at least one starting structure didn't settle, or rearranged the whole cell, and is left out. At a charge of −2 the defect has more electrons than its kind usually holds. The extra electrons may be trapped on the host's atoms beside it, and no run shows whether they would be lower if trapped far away.", "HSE06 often makes so wide a gap too narrow, by a few tenths of an eV or, in the widest, by over 2 eV, so levels may lie further from one edge or both than is given, and one just inside the true gap may be missed.", "The functionals r²SCAN and HSE06 agree that this defect can turn positive (a donor level), and that it is stable at a charge of +2 and 0. A level counts here however deep it is, and needn't dope the crystal. Further charges may be stable in each. The one level that can be compared is (+2/0): r²SCAN and HSE06 put it 73% and 73% of the way up their gaps, and differ by under 1% of the gap. These results aren't independent: the hybrid starts from r²SCAN's structures and spins and tries no other charge, and r²SCAN takes HSE06's band edges. The defect wasn't calculated in DD-RSH-CAM.", "Across a series of dopants between the atoms in this crystal, r²SCAN and HSE06 agree on the trend of the levels that both give as values. Among 7 dopants, 26 pairs of those levels have the same charges and lie at least 5% of the gap apart in some functional, and both put 26 of these pairs in the same order. That leaves out any level that one of them doesn't settle, on which they may agree less. On whether a dopant can turn positive, negative, both or neither anywhere in the gap, they agree for 8 of the 8 whose stable charges both give. DD-RSH-CAM has too few of those levels to be compared."]}, "run_times": {"this_property": ["Our DFT code, r²SCAN single point (9 atoms, 5×5×5 k-mesh): 3 s on 4 vCPUs (AMD EPYC).", "Our DFT code, HSE06 single point with band energies (9 atoms, 4×4×4 k-mesh, bands at 3 k-points): 11 s on 16 vCPUs (AMD EPYC).", "Our DFT code, r²SCAN single point with band energies (9 atoms, 180 k-points, bands at 4 k-points): 4 s on 4 vCPUs (AMD EPYC).", "Our DFT code, r²SCAN DFPT Γ-point phonons, permittivity and Born charges with their ground state (9 atoms, 5×5×5 k-mesh, further k-points of its own for the field's response): 11 s on 16 vCPUs (AMD EPYC).", "pydefect, finite-size charge corrections, 28 runs: 2 to 3 s each on 4 vCPUs (AMD EPYC), summing to 64 s.", "Its runs, timed or not, include those on the perfect crystal, and the semilocal search for the defect's structures."]}}